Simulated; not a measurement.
{"formula": "Cr2CoNi", "space_group": "Pmmm", "property": "a calculation that gave no result", "of": {"calculation": "magnetocrystalline anisotropy", "settings": {"functional": "r2SCAN", "self-consistent": false}}, "method": {"name": "magnetocrystalline anisotropy, for the crystal as relaxed in r²SCAN", "program": "dft"}, "notes": ["The remaining notes are on the crystal's structure and ground state.", "r²SCAN puts the magnetic metals Cr, Fe and Co too low in energy beside many of their compounds, so one that has been made can seem unstable, most of all where that element is among its competing phases.", "r²SCAN can give a metal moments that are too large, or that the real one lacks, and can choose the wrong order."], "structure": {"cell": {"a": 2.499, "b": 3.66, "c": 5.006}, "sites": [["Cr", "2q", 0, 0, 0.2465], ["Co", "1f", 0.5, 0.5, 0], ["Ni", "1h", 0.5, 0.5, 0.5]], "relaxed_in": "r²SCAN", "starting_structure": "a calculated one from the Alexandria database"}, "ground_state": {"method": "r²SCAN", "program": "dft", "energy_above_hull_meV_per_atom": 142, "magnetic_order": "antiferromagnetic"}, "notes_on_the_results": {"notes": ["The anisotropy is not settled, since the spins' response to spin–orbit coupling comes out unstable. An unstable response may be the method's fault, or the calculated collinear order may be no minimum."]}, "run_times": {"this_calculation": ["r²SCAN single point with force-theorem magnetic anisotropy, stopped by an error, 3 runs (8 atoms, 432 k-points, spin-polarised): 32 to 77 s each on 16 vCPUs (Intel Xeon), summing to 2.4 min."]}}